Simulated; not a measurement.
{"formula": "Ba3Ta2O7", "space_group": "I4/mmm", "property": "Raman spectrum", "method": {"name": "harmonic modes at Γ, from force constants by perturbation theory in r²SCAN", "program": "The DFT code, with our own scripts for the modes and their symmetries", "known_error": "In our tests on 8 metals, half of 23 measured Raman lines were met within 2.1%, but three were 13 to 15% off."}, "notes": ["Only a few kinds of bond are examined in naming a mode's motion, so it may also stretch others.", "The lines' areas aren't calculated.", "The k-points can move a metal's low modes far: in our tests a denser mesh raised one by half in one metal, and made a large imaginary one real in another.", "The values leave out spin–orbit coupling."], "caution": "Some of these results are doubtful; see the notes after them.", "values": {"lines_allowed_by_symmetry": 10, "strongest_line_cm-1": null, "strongest_line_percent_of_area": null, "strongest_line_efficiency_1e-9_per_cm_per_sr": null, "total_efficiency_1e-9_per_cm_per_sr": null, "lines": [{"frequency_cm-1": 67, "symmetry": "Eg", "kinetic_energy_and_motion": "Ba 52%, Ta 39%"}, {"frequency_cm-1": 117, "symmetry": "Eg", "kinetic_energy_and_motion": "Ba 48%, Ta 43%"}, {"frequency_cm-1": 122, "symmetry": "A1g", "kinetic_energy_and_motion": "Ba 88%"}, {"frequency_cm-1": 159, "symmetry": "A1g", "kinetic_energy_and_motion": "Ta 77%"}, {"frequency_cm-1": 228, "symmetry": "Eg", "kinetic_energy_and_motion": "O 93%"}, {"frequency_cm-1": 361, "symmetry": "Eg", "kinetic_energy_and_motion": "O 91%"}, {"frequency_cm-1": 364, "symmetry": "B1g", "kinetic_energy_and_motion": "O 100%"}, {"frequency_cm-1": 438, "symmetry": "A1g", "kinetic_energy_and_motion": "O 88%"}, {"frequency_cm-1": 487, "symmetry": "A1g", "kinetic_energy_and_motion": "O 99%; stretches Ta–O"}, {"frequency_cm-1": 548, "symmetry": "Eg", "kinetic_energy_and_motion": "O 98%; stretches Ta–O"}], "optical_modes_by_where_symmetry_allows_them": {"Raman": "4A1g + B1g + 5Eg", "infrared": "5A2u + 6Eu", "neither Raman nor infrared": "B2u"}}, "structure": {"cell": {"a": 4.082, "c": 21.663}, "sites": [["Ba", "2a", 0, 0, 0], ["Ba", "4e", 0, 0, 0.1864], ["Ta", "4e", 0, 0, 0.4051], ["O", "2b", 0, 0, 0.5], ["O", "4e", 0, 0, 0.3102], ["O", "8g", 0, 0.5, 0.0948]], "relaxed_in": "r²SCAN", "starting_structure": "a calculated one from the Alexandria database"}, "ground_state": {"method": "r²SCAN", "program": "dft", "energy_above_hull_meV_per_atom": 44, "magnetic_order": "none"}, "notes_on_the_results": {"notes": ["In r²SCAN the crystal has no gap, so any laser would be in resonance.", "A separate calculation of its harmonic spectrum, by frozen waves, found no imaginary mode at its own wavevectors."]}, "run_times": {"this_property": ["r²SCAN DFPT Γ-point phonons with their ground state (12 atoms, 576 k-points): 28 min on 16 vCPUs (Intel Xeon)."]}}